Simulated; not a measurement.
{"formula": "C17H16N4O2", "space_group": "P-1", "property": "spin–orbit splittings at the band edges", "method": {"name": "r²SCAN with spin–orbit coupling", "program": "dft", "known_error": "In our tests on 11 semiconductors with no atom heavier than tellurium, r²SCAN's split-off energies were typically 5% under the measured ones (in Carrier and Wei, arXiv:cond-mat/0403409), while its gaps are usually too narrow, and its spin splittings have had only one test against measurement (Sakano et al., arXiv:1205.3005)."}, "notes": ["The bands, and so the gap, were made self-consistent with spin–orbit coupling, with no atom moved.", "The crystal has an inversion, which with time reversal keeps every level twofold, so no band's spins are split.", "Coordinates of k are in the reciprocal axes of the conventional cell.", "The remaining notes are on the crystal's structure and ground state.", "In a crystal of molecules, the gap in r²SCAN+rVV10 was typically 35 to 45% narrower than by G₀W₀ in our tests."], "caution": "The crystal's structure or ground state is in some doubt; see the notes after the results.", "values": {"r²SCAN_gap_without_the_coupling_eV": 4.14, "r²SCAN_gap_with_the_coupling_eV": 4.14, "valence_top_at": "zone-boundary point k = (0.5, 0, 0)", "conduction_bottom_at": "zone-boundary point k = (0, 0, 0.5)", "valence_spin_splitting_meV": 0, "valence_spin_splitting_coefficient_α_eV_Å": 0, "conduction_spin_splitting_meV": 0, "conduction_spin_splitting_coefficient_α_eV_Å": 0}, "structure": {"cell": {"a": 4.749, "b": 12.951, "c": 13.659, "alpha": 120.85, "beta": 90.42, "gamma": 91.98}, "sites": [["C", "2i", 0.0508, 0.1283, 0.3584], ["C", "2i", 0.0479, 0.3187, 0.5338], ["C", "2i", 0.0629, 0.6287, 0.8558], ["C", "2i", 0.113, 0.8281, 0.9739], ["C", "2i", 0.152, 0.2041, 0.4694], ["C", "2i", 0.1556, 0.6435, 0.5131], ["C", "2i", 0.1535, 0.8342, 0.6887], ["C", "2i", 0.2189, 0.2514, 0.1666], ["C", "2i", 0.2296, 0.2933, 0.8546], ["C", "2i", 0.2577, 0.1695, 0.7959], ["C", "2i", 0.2572, 0.7195, 0.625], ["C", "2i", 0.3471, 0.4976, 0.8841], ["C", "2i", 0.3866, 0.3651, 0.8245], ["C", "2i", 0.3953, 0.8119, 0.3227], ["C", "2i", 0.4245, 0.688, 0.264], ["C", "2i", 0.4435, 0.1166, 0.7066], ["C", "2i", 0.4744, 0.6737, 0.6718], ["H", "2i", 0.1319, 0.0393, 0.3073], ["H", "2i", 0.124, 0.3785, 0.6209], ["H", "2i", 0.0806, 0.3335, 0.9227], ["H", "2i", 0.1303, 0.1145, 0.819], ["H", "2i", 0.2128, 1.0072, 0.0726], ["H", "2i", 0.2365, 0.5543, 0.4616], ["H", "2i", 0.23, 0.8937, 0.7758], ["H", "2i", 0.312, 0.1752, 0.506], ["H", "2i", 0.2467, 0.8521, 0.3911], ["H", "2i", 0.2785, 0.534, 0.9715], ["H", "2i", 0.3001, 0.6319, 0.2866], ["H", "2i", 0.426, 0.9091, 0.0914], ["H", "2i", 0.3463, 0.3589, 0.3845], ["H", "2i", 0.3872, 0.5992, 0.6801], ["H", "2i", 0.4599, 0.0196, 0.6595], ["H", "2i", 0.5375, 0.5478, 0.8855], ["O", "2i", 0.1273, 0.5158, 0.8203], ["O", "2i", 0.4263, 0.2295, 0.2186], ["N", "2i", 0.1055, 0.1525, 0.0769], ["N", "2i", 0.1454, 0.3639, 0.2069], ["N", "2i", 0.2017, 0.718, 0.9444], ["N", "2i", 0.2484, 0.9239, 0.0605]], "relaxed_in": "r²SCAN+rVV10", "starting_structure": "a measured one from the Crystallography Open Database"}, "ground_state": {"method": "r²SCAN+rVV10", "program": "dft", "energy_above_hull_meV_per_atom": 191, "magnetic_order": "none"}, "notes_on_the_results": {"notes": ["Without the coupling, neither edge is a threefold level that lies clear of the other bands, so no split-off energy is given.", "The remaining notes are on the crystal's structure and ground state.", "Its volume ends 11% smaller and its cell's a ends 9% shorter than in the measured structure from which it began. The calculation leaves out thermal and zero-point expansion."]}, "run_times": {"this_property": ["r²SCAN single point, 2 runs (78 atoms): 22 s (16 k-points) and 34 s (60 k-points) on 16 vCPUs (Intel Xeon).", "r²SCAN single point with band energies, 3 runs (78 atoms, 16 k-points): from 25 s (bands at 15 k-points) to 88 s (bands at 98 k-points) on 16 vCPUs (Intel Xeon), summing to 3.3 min.", "r²SCAN+SOC single point with band energies (78 atoms, 16 k-points, with a search for the band edges over many further k-points): 50 s on 16 vCPUs (Intel Xeon).", "Together these used 81 vCPU-minutes."]}}